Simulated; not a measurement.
{"formula": "Dy3GaO6", "space_group": "Cmc2_1", "property": "relaxed structure and formation energy", "method": {"name": "r²SCAN", "program": "our DFT code", "known_error": "On compounds of trivalent lanthanides with 4f in the core in our tests, it missed measured volumes by 1.5% and five formation enthalpies by 0.1 eV per atom on average. Its competing phases and elements may have used one too. Put on one zero, their energies agreed within 0.13 meV per atom in nine of ten, but about one magnetic run in fifty ended in another state."}, "notes": ["A learned potential took the relaxation's first steps, and DFT finished it. No distortion of lower symmetry was looked for, except any that an order of spins or orbitals brings, so the crystal may be unstable against one.", "The hull is built from a list of measured and predicted phases of these elements, in the same method. Most of those were relaxed by a learned potential and then loosely by DFT, which in a few left the potential's cell as it was.", "A label such as Dy1 counts that element's sites, in the structure's order.", "Our list of phases has no other structure of this formula, so none was compared.", "Dy is calculated as trivalent, with its 4f electrons held in the core, so their moment and levels are left out. Its PAW file is pslibrary's, regenerated with an added f projector that was set by agreement with VASP.", "The gap in r²SCAN is usually too narrow, but the 4f levels that are left out, above all Pr's and Tb's, can really lie inside a wide gap, and make the real one narrower still."], "values": {"formation_energy_eV_per_atom": -3.48, "energy_above_hull_meV_per_atom": 0, "band_gap_eV": 4.3, "gap_is_direct": false, "least_direct_gap_eV": 4.45, "density_g_per_cm3": 8.23, "volume_Å3_per_atom": 13.19, "magnetic_order_without_4f_moments": "none", "dimensions_of_bonding": 3, "is_polar": true, "nearest_neighbours_Å": {"Ga–O": 1.83, "Dy–O": 2.2}, "neighbours": {"Dy1 and Dy2": "7 O at 2.20 to 2.56 Å", "Ga": "4 O (1 at 1.83, 2 at 1.86 and 1 at 1.87 Å) [GaO₄ tetrahedron, angles 97 to 122°]", "O1 and O4": "1 Ga at 1.83 to 1.86 Å and 3 Dy at 2.26 to 2.42 Å", "O2": "1 Ga at 1.87 Å and 4 Dy (2 at 2.51 and 2 at 2.56 Å)", "O3": "4 Dy at 2.20 to 2.28 Å"}, "shortest_distances_of_other_pairs_Å": {"Dy–Ga": 3.2, "Dy–Dy": 3.41}, "lowest_mixture_of_other_formulas": [{"formula": "Dy2O3", "space_group": "Ia-3", "share_of_atoms": 0.6, "formation_energy_eV_per_atom": -3.904, "structure_is_from": "the Materials Project"}, {"formula": "Dy3Ga5O12", "space_group": "Ia-3d", "share_of_atoms": 0.4, "formation_energy_eV_per_atom": -2.837, "structure_is_from": "the Materials Project"}], "energy_above_that_mixture_meV_per_atom": -3}, "measured": ["Measured at an unlisted temperature: a = 8.888 Å, b = 11.151 Å and c = 5.422 Å (Liu et al., Journal of Solid State Chemistry 177, 1796, 2004; COD 1534059). The relaxed volume is 1.9% smaller. In the measured cell, the relaxed fractional coordinates put every atom within 0.12 Å of its measured place.", "Measured: volume 13.43 Å³/atom (diffraction)."], "structure": {"cell": {"a": 8.828, "b": 11.065, "c": 5.399}, "sites": [["Dy", "4a", 0, 0.1023, 0], ["Dy", "8b", 0.1929, 0.3948, 0.0479], ["Ga", "4a", 0, 0.3069, 0.5787], ["O", "4a", 0, 0.284, 0.2423], ["O", "4a", 0, 0.4611, 0.7208], ["O", "8b", 0.1603, 0.0163, 0.2748], ["O", "8b", 0.158, 0.2365, 0.7567]], "relaxed_in": "r²SCAN", "before_relaxation": {"source": "a measured one from the Crystallography Open Database", "space_group": "Cmc2_1", "cell": {"a": 8.888, "b": 11.151, "c": 5.422}, "sites": [["Dy", "4a", 0, 0.103, 0], ["Dy", "8b", 0.1929, 0.3946, 0.0446], ["Ga", "4a", 0, 0.3071, 0.5761], ["O", "4a", 0, 0.2853, 0.2481], ["O", "4a", 0, 0.455, 0.7011], ["O", "8b", 0.1613, 0.0191, 0.2761], ["O", "8b", 0.1613, 0.239, 0.7571]]}}, "notes_on_the_results": {"notes": ["The formation energy is relative to hcp Dy (with weak ferromagnetic 5d moments in r²SCAN; another order or stacking of that metal may lie slightly lower), α-Ga and O₂ molecules.", "The relaxed crystal is itself among the listed phases, one from the Materials Project, and the Materials Project or the COD lists a sample in its space group.", "Formation energies here have false steps from one lanthanide to the next. In our tests against measurement, and relative to La₂O₃, the sesquioxides in plain r²SCAN are bound too weakly by 0.4 eV for each Pr, 0.25 for Nd and 0.1 for Sm, and too strongly for Tb to Tm. The steps are smaller in alloys. The energy above the hull mostly cancels these steps. These calculations overstate the lanthanides' contraction. In our r²SCAN tests against measured cells, insulators' volumes were typically 2% too large with Pr or Nd and 1 to 2% too small with Dy to Tm, against 0.5% too large with Y, La or Lu.", "No moments survive from a start with parallel spins.", "The band gap is indirect, from the zone-boundary point k = (0, 1, 0) to Γ. The least direct gap lies at Γ. Here k is in the reciprocal axes of the conventional cell."]}, "run_times": {"relaxation_and_ground_state": ["Our DFT code, r²SCAN single point (20 atoms, 48 k-points, spin-polarised): 3 s on one H100 GPU.", "Our DFT code, r²SCAN single point (20 atoms, 180 k-points): 40 s on 4 vCPUs (Intel Xeon 6975P-C).", "Our DFT code, r²SCAN relaxation (20 atoms, 48 k-points, 7 steps): 20 s on 4 vCPUs (AMD EPYC).", "Our DFT code, r²SCAN single point with band energies (20 atoms, 48 k-points, bands at 67 k-points): 34 s on 16 vCPUs (AMD EPYC).", "Our DFT code, r²SCAN single point with band energies (20 atoms, 48 k-points, bands at 16 k-points): 34 s on 4 vCPUs (Intel Xeon Platinum 8375C).", "Together these used 15 vCPU-minutes and 3 s of an H100."]}}